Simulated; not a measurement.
{"formula": "BaCa3Si10O6N12", "space_group": "P1", "property": "Raman spectrum", "method": {"name": "harmonic modes at Γ, from force constants, Born charges and Raman tensors by perturbation theory in r²SCAN, with Placzek's formula for a powder's areas at 532 nm and 300 K, off resonance", "program": "The DFT code, with our own scripts for the modes, their symmetries and their areas", "known_error": "In our tests on 40 insulators, half of 110 measured Raman lines were met within 1.4%, and nine in ten within 7%; the line of largest area was the one that is measured strongest in 8 of 10 crystals (whose spectra we took from memory), and no efficiency was set against a measured one."}, "notes": ["Strongest means of largest area. Widths aren't calculated, and a narrow line may stand taller.", "Only a few kinds of bond are examined in naming a mode's motion, so it may also stretch others.", "Stability away from Γ wasn't calculated.", "The remaining notes are on the crystal's structure and ground state.", "The gap in r²SCAN is typically 20 to 30% too narrow, by our tests."], "caution": "Some of these results are doubtful; see the notes after them.", "values": {"lines_allowed_by_symmetry": 93, "strongest_line_cm-1": 73, "strongest_line_percent_of_area": 5, "strongest_line_efficiency_1e-9_per_cm_per_sr": 7.4, "total_efficiency_1e-9_per_cm_per_sr": 130, "lines": [{"frequency_cm-1": 59, "symmetry": "A", "area_percent_of_strongest": 42, "kinetic_energy_and_motion": "Ca 37%, Si 23%, N 17%"}, {"frequency_cm-1": 73, "symmetry": "A", "area_percent_of_strongest": 100, "kinetic_energy_and_motion": "Ba 74%"}, {"frequency_cm-1": 82, "symmetry": "A", "area_percent_of_strongest": 18, "kinetic_energy_and_motion": "Ba 71%"}, {"frequency_cm-1": 93, "symmetry": "A", "area_percent_of_strongest": 43, "kinetic_energy_and_motion": "Si 35%, N 31%, Ca 16%"}, {"frequency_cm-1": 107, "symmetry": "A", "area_percent_of_strongest": 44, "kinetic_energy_and_motion": "Si 35%, Ca 26%, N 26%"}, {"frequency_cm-1": 110, "symmetry": "A", "area_percent_of_strongest": 18, "kinetic_energy_and_motion": "Ba 71%"}, {"frequency_cm-1": 129, "symmetry": "A", "area_percent_of_strongest": 17, "kinetic_energy_and_motion": "Ca 62%"}, {"frequency_cm-1": 150, "symmetry": "A", "area_percent_of_strongest": 10, "kinetic_energy_and_motion": "Ca 72%"}, {"frequency_cm-1": 165, "symmetry": "A", "area_percent_of_strongest": 49, "kinetic_energy_and_motion": "Ca 40%, O 23%, N 19%"}, {"frequency_cm-1": 188, "symmetry": "A", "area_percent_of_strongest": 35, "kinetic_energy_and_motion": "O 36%, Ca 31%, N 22%"}, {"frequency_cm-1": 195, "symmetry": "A", "area_percent_of_strongest": 12, "kinetic_energy_and_motion": "Ca 79%"}, {"frequency_cm-1": 197, "symmetry": "A", "area_percent_of_strongest": 22, "kinetic_energy_and_motion": "O 32%, N 30%, Ca 22%"}, {"frequency_cm-1": 202, "symmetry": "A", "area_percent_of_strongest": 14, "kinetic_energy_and_motion": "O 37%, N 30%, Ca 18%"}, {"frequency_cm-1": 218, "symmetry": "A", "area_percent_of_strongest": 81, "kinetic_energy_and_motion": "O 43%, Ca 22%, N 20%"}, {"frequency_cm-1": 222, "symmetry": "A", "area_percent_of_strongest": 22, "kinetic_energy_and_motion": "Ca 27%, O 26%, N 24%"}, {"frequency_cm-1": 233, "symmetry": "A", "area_percent_of_strongest": 16, "kinetic_energy_and_motion": "Ca 49%, O 24%"}, {"frequency_cm-1": 243, "symmetry": "A", "area_percent_of_strongest": 35, "kinetic_energy_and_motion": "Ca 38%, O 34%, N 17%"}, {"frequency_cm-1": 248, "symmetry": "A", "area_percent_of_strongest": 41, "kinetic_energy_and_motion": "O 36%, N 24%, Ca 23%"}, {"frequency_cm-1": 250, "symmetry": "A", "area_percent_of_strongest": 38, "kinetic_energy_and_motion": "Ca 37%, O 26%, N 24%"}, {"frequency_cm-1": 261, "symmetry": "A", "area_percent_of_strongest": 61, "kinetic_energy_and_motion": "O 36%, N 34%, Si 19%"}, {"frequency_cm-1": 266, "symmetry": "A", "area_percent_of_strongest": 12, "kinetic_energy_and_motion": "O 43%, Ca 21%, N 20%"}, {"frequency_cm-1": 273, "symmetry": "A", "area_percent_of_strongest": 28, "kinetic_energy_and_motion": "O 38%, Ca 23%, N 22%"}, {"frequency_cm-1": 274, "symmetry": "A", "area_percent_of_strongest": 22, "kinetic_energy_and_motion": "Ca 36%, O 34%, Si 16%"}, {"frequency_cm-1": 282, "symmetry": "A", "area_percent_of_strongest": 18, "kinetic_energy_and_motion": "O 42%, Si 20%, Ca 19%"}, {"frequency_cm-1": 293, "symmetry": "A", "area_percent_of_strongest": 14, "kinetic_energy_and_motion": "O 43%, N 29%, Si 25%"}, {"frequency_cm-1": 294, "symmetry": "A", "area_percent_of_strongest": 11, "kinetic_energy_and_motion": "N 40%, O 30%, Si 28%"}, {"frequency_cm-1": 319, "symmetry": "A", "area_percent_of_strongest": 40, "kinetic_energy_and_motion": "O 33%, N 30%, Si 23%"}, {"frequency_cm-1": 323, "symmetry": "A", "area_percent_of_strongest": 28, "kinetic_energy_and_motion": "N 42%, O 29%, Si 26%"}, {"frequency_cm-1": 340, "symmetry": "A", "area_percent_of_strongest": 3, "kinetic_energy_and_motion": "Si 38%, O 35%, N 23%"}, {"frequency_cm-1": 348, "symmetry": "A", "area_percent_of_strongest": 16, "kinetic_energy_and_motion": "O 29%, Si 28%, N 25%"}, {"frequency_cm-1": 359, "symmetry": "A", "area_percent_of_strongest": 21, "kinetic_energy_and_motion": "N 45%, Si 28%, O 20%"}, {"frequency_cm-1": 369, "symmetry": "A", "area_percent_of_strongest": 26, "kinetic_energy_and_motion": "Si 42%, N 31%, O 18%"}, {"frequency_cm-1": 370, "symmetry": "A", "area_percent_of_strongest": 29, "kinetic_energy_and_motion": "Si 37%, O 27%, N 27%"}, {"frequency_cm-1": 376, "symmetry": "A", "area_percent_of_strongest": 5, "kinetic_energy_and_motion": "N 49%, Si 45%"}, {"frequency_cm-1": 384, "symmetry": "A", "area_percent_of_strongest": 14, "kinetic_energy_and_motion": "Si 42%, N 34%, O 20%"}, {"frequency_cm-1": 387, "symmetry": "A", "area_percent_of_strongest": 10, "kinetic_energy_and_motion": "Si 41%, O 28%, N 25%"}, {"frequency_cm-1": 395, "symmetry": "A", "area_percent_of_strongest": 26, "kinetic_energy_and_motion": "Si 45%, N 30%, O 24%"}, {"frequency_cm-1": 398, "symmetry": "A", "area_percent_of_strongest": 40, "kinetic_energy_and_motion": "Si 43%, N 23%, O 21%"}, {"frequency_cm-1": 404, "symmetry": "A", "area_percent_of_strongest": 52, "kinetic_energy_and_motion": "N 37%, O 30%, Si 28%"}, {"frequency_cm-1": 414, "symmetry": "A", "area_percent_of_strongest": 23, "kinetic_energy_and_motion": "Si 40%, N 36%, O 20%"}, {"frequency_cm-1": 422, "symmetry": "A", "area_percent_of_strongest": 32, "kinetic_energy_and_motion": "Si 37%, O 33%, N 24%"}, {"frequency_cm-1": 427, "symmetry": "A", "area_percent_of_strongest": 21, "kinetic_energy_and_motion": "Si 42%, N 29%, O 27%"}, {"frequency_cm-1": 431, "symmetry": "A", "area_percent_of_strongest": 6, "kinetic_energy_and_motion": "O 45%, N 30%, Si 22%"}, {"frequency_cm-1": 434, "symmetry": "A", "area_percent_of_strongest": 6, "kinetic_energy_and_motion": "Si 41%, N 33%, O 25%"}, {"frequency_cm-1": 435, "symmetry": "A", "area_percent_of_strongest": 9, "kinetic_energy_and_motion": "N 51%, Si 35%"}, {"frequency_cm-1": 442, "symmetry": "A", "area_percent_of_strongest": 7, "kinetic_energy_and_motion": "Si 50%, N 29%, O 20%"}, {"frequency_cm-1": 447, "symmetry": "A", "area_percent_of_strongest": 6, "kinetic_energy_and_motion": "Si 52%, N 33%"}, {"frequency_cm-1": 461, "symmetry": "A", "area_percent_of_strongest": 7, "kinetic_energy_and_motion": "N 42%, O 36%, Si 19%"}, {"frequency_cm-1": 468, "symmetry": "A", "area_percent_of_strongest": 16, "kinetic_energy_and_motion": "Si 42%, N 40%, O 17%"}, {"frequency_cm-1": 506, "symmetry": "A", "area_percent_of_strongest": 4, "kinetic_energy_and_motion": "Si 54%, N 27%, O 18%"}, {"frequency_cm-1": 511, "symmetry": "A", "area_percent_of_strongest": 6, "kinetic_energy_and_motion": "Si 50%, N 40%"}, {"frequency_cm-1": 524, "symmetry": "A", "area_percent_of_strongest": 1, "kinetic_energy_and_motion": "Si 54%, N 28%, O 16%"}, {"frequency_cm-1": 541, "symmetry": "A", "area_percent_of_strongest": 19, "kinetic_energy_and_motion": "Si 53%, N 37%"}, {"frequency_cm-1": 550, "symmetry": "A", "area_percent_of_strongest": 7, "kinetic_energy_and_motion": "Si 58%, N 35%"}, {"frequency_cm-1": 558, "symmetry": "A", "area_percent_of_strongest": 50, "kinetic_energy_and_motion": "N 58%, Si 24%, O 16%"}, {"frequency_cm-1": 579, "symmetry": "A", "area_percent_of_strongest": 8, "kinetic_energy_and_motion": "Si 67%, N 20%"}, {"frequency_cm-1": 587, "symmetry": "A", "area_percent_of_strongest": 14, "kinetic_energy_and_motion": "Si 58%, N 29%"}, {"frequency_cm-1": 588, "symmetry": "A", "area_percent_of_strongest": 29, "kinetic_energy_and_motion": "Si 43%, N 40%, O 17%"}, {"frequency_cm-1": 616, "symmetry": "A", "area_percent_of_strongest": 4, "kinetic_energy_and_motion": "Si 57%, N 31%"}, {"frequency_cm-1": 658, "symmetry": "A", "area_percent_of_strongest": 2, "kinetic_energy_and_motion": "Si 91%"}, {"frequency_cm-1": 663, "symmetry": "A", "area_percent_of_strongest": 7, "kinetic_energy_and_motion": "Si 85%"}, {"frequency_cm-1": 666, "symmetry": "A", "area_percent_of_strongest": 2, "kinetic_energy_and_motion": "Si 89%"}, {"frequency_cm-1": 676, "symmetry": "A", "area_percent_of_strongest": 11, "kinetic_energy_and_motion": "Si 89%"}, {"frequency_cm-1": 708, "symmetry": "A", "area_percent_of_strongest": 9, "kinetic_energy_and_motion": "Si 61%, N 38%"}, {"frequency_cm-1": 767, "symmetry": "A", "area_percent_of_strongest": 45, "kinetic_energy_and_motion": "Si 64%, N 35%; stretches Si–N"}, {"frequency_cm-1": 819, "symmetry": "A", "area_percent_of_strongest": 2, "kinetic_energy_and_motion": "N 77%, Si 21%; stretches Si–N"}, {"frequency_cm-1": 825, "symmetry": "A", "area_percent_of_strongest": 8, "kinetic_energy_and_motion": "N 76%, Si 23%; stretches Si–N"}, {"frequency_cm-1": 835, "symmetry": "A", "area_percent_of_strongest": 10, "kinetic_energy_and_motion": "N 75%, Si 24%; stretches Si–N"}, {"frequency_cm-1": 840, "symmetry": "A", "area_percent_of_strongest": 27, "kinetic_energy_and_motion": "N 72%, Si 21%; stretches Si–N"}, {"frequency_cm-1": 843, "symmetry": "A", "area_percent_of_strongest": 19, "kinetic_energy_and_motion": "N 74%, Si 23%; stretches Si–N"}, {"frequency_cm-1": 858, "symmetry": "A", "area_percent_of_strongest": 12, "kinetic_energy_and_motion": "N 71%, Si 21%; stretches Si–N"}, {"frequency_cm-1": 862, "symmetry": "A", "area_percent_of_strongest": 21, "kinetic_energy_and_motion": "O 52%, Si 33%; stretches Si–O"}, {"frequency_cm-1": 864, "symmetry": "A", "area_percent_of_strongest": 6, "kinetic_energy_and_motion": "O 54%, Si 33%; stretches Si–O"}, {"frequency_cm-1": 871, "symmetry": "A", "area_percent_of_strongest": 5, "kinetic_energy_and_motion": "N 81%, Si 18%; stretches Si–N"}, {"frequency_cm-1": 883, "symmetry": "A", "area_percent_of_strongest": 3, "kinetic_energy_and_motion": "N 77%, Si 22%; stretches Si–N"}, {"frequency_cm-1": 905, "symmetry": "A", "area_percent_of_strongest": 7, "kinetic_energy_and_motion": "N 73%; stretches Si–N"}, {"frequency_cm-1": 910, "symmetry": "A", "area_percent_of_strongest": 11, "kinetic_energy_and_motion": "N 58%, O 21%, Si 21%; stretches Si–N"}, {"frequency_cm-1": 915, "symmetry": "A", "area_percent_of_strongest": 6, "kinetic_energy_and_motion": "N 54%, O 27%, Si 18%; stretches Si–N"}, {"frequency_cm-1": 922, "symmetry": "A", "area_percent_of_strongest": 4, "kinetic_energy_and_motion": "N 52%, O 31%, Si 17%; stretches Si–N and Si–O"}, {"frequency_cm-1": 927, "symmetry": "A", "area_percent_of_strongest": 4, "kinetic_energy_and_motion": "N 81%, Si 16%; stretches Si–N"}, {"frequency_cm-1": 931, "symmetry": "A", "area_percent_of_strongest": 5, "kinetic_energy_and_motion": "N 81%; stretches Si–N"}, {"frequency_cm-1": 933, "symmetry": "A", "area_percent_of_strongest": 3, "kinetic_energy_and_motion": "N 84%, Si 15%; stretches Si–N"}, {"frequency_cm-1": 939, "symmetry": "A", "area_percent_of_strongest": 4, "kinetic_energy_and_motion": "N 67%, Si 23%; stretches Si–N"}, {"frequency_cm-1": 946, "symmetry": "A", "area_percent_of_strongest": 11, "kinetic_energy_and_motion": "N 78%, Si 18%; stretches Si–N"}, {"frequency_cm-1": 954, "symmetry": "A", "area_percent_of_strongest": 4, "kinetic_energy_and_motion": "O 38%, Si 31%, N 31%; stretches Si–O and Si–N"}, {"frequency_cm-1": 963, "symmetry": "A", "area_percent_of_strongest": 5, "kinetic_energy_and_motion": "O 39%, Si 32%, N 30%; stretches Si–O and Si–N"}, {"frequency_cm-1": 985, "symmetry": "A", "area_percent_of_strongest": 18, "kinetic_energy_and_motion": "N 83%, Si 17%; stretches Si–N"}, {"frequency_cm-1": 997, "symmetry": "A", "area_percent_of_strongest": 51, "kinetic_energy_and_motion": "N 62%, Si 24%; stretches Si–N"}, {"frequency_cm-1": 1004, "symmetry": "A", "area_percent_of_strongest": 5, "kinetic_energy_and_motion": "N 80%, Si 18%; stretches Si–N"}, {"frequency_cm-1": 1021, "symmetry": "A", "area_percent_of_strongest": 41, "kinetic_energy_and_motion": "N 59%, O 23%, Si 18%; stretches Si–N"}, {"frequency_cm-1": 1086, "symmetry": "A", "area_percent_of_strongest": 17, "kinetic_energy_and_motion": "N 39%, Si 36%, O 25%; stretches Si–N and Si–O"}, {"frequency_cm-1": 1136, "symmetry": "A", "area_percent_of_strongest": 2, "kinetic_energy_and_motion": "N 82%, Si 17%; stretches Si–N"}, {"frequency_cm-1": 1209, "symmetry": "A", "area_percent_of_strongest": 27, "kinetic_energy_and_motion": "N 73%, Si 23%; stretches Si–N"}], "optical_modes_by_where_symmetry_allows_them": {"Raman and infrared": "93A"}, "mean_electronic_permittivity": 3.66}, "structure": {"cell": {"a": 4.841, "b": 7.093, "c": 12.474, "alpha": 73.11, "beta": 84.8, "gamma": 70.55}, "sites": [["Ba", "1a", 0.0068, 0.0006, 0.0006], ["Ca", "1a", 0.242, 0.5839, 0.5282], ["Ca", "1a", 0.5961, 0.9045, 0.5269], ["Ca", "1a", 0.9112, 0.2688, 0.4844], ["Si", "1a", 0.092, 0.6381, 0.2512], ["Si", "1a", 0.0998, 0.9005, 0.7291], ["Si", "1a", 0.2813, 0.316, 0.1203], ["Si", "1a", 0.2917, 0.4474, 0.8629], ["Si", "1a", 0.4733, 0.8647, 0.2696], ["Si", "1a", 0.4804, 0.151, 0.7097], ["Si", "1a", 0.6568, 0.5675, 0.1193], ["Si", "1a", 0.6676, 0.6975, 0.8622], ["Si", "1a", 0.8533, 0.1107, 0.2515], ["Si", "1a", 0.8602, 0.3809, 0.7306], ["O", "1a", 0.091, 0.8928, 0.5996], ["O", "1a", 0.0913, 0.5083, 0.3804], ["O", "1a", 0.4345, 0.7938, 0.4035], ["O", "1a", 0.4343, 0.2217, 0.5737], ["O", "1a", 0.775, 0.1112, 0.3797], ["O", "1a", 0.7777, 0.5247, 0.6017], ["N", "1a", 0.0171, 0.532, 0.1528], ["N", "1a", 0.0267, 0.6979, 0.8271], ["N", "1a", 0.2104, 0.1022, 0.2149], ["N", "1a", 0.2241, 0.3403, 0.7592], ["N", "1a", 0.2614, 0.2997, 0.9897], ["N", "1a", 0.419, 0.6869, 0.2119], ["N", "1a", 0.4397, 0.9093, 0.7579], ["N", "1a", 0.5575, 0.7187, 0.9885], ["N", "1a", 0.6349, 0.481, 0.8286], ["N", "1a", 0.6251, 0.3173, 0.1519], ["N", "1a", 0.8176, 0.8844, 0.2308], ["N", "1a", 0.8315, 0.1348, 0.7405]], "relaxed_in": "r²SCAN", "starting_structure": "a calculated one from the Materials Project"}, "ground_state": {"method": "r²SCAN", "program": "dft", "energy_above_hull_meV_per_atom": 4, "magnetic_order": "none"}, "notes_on_the_results": {"notes": ["The line at 218 cm⁻¹ is 81% as strong as the strongest, so a small error could make them change places.", "In the vibration at 73 cm⁻¹, with the largest move of an atom taken as 0.1 Å, the first-order changes of length include −0.01 to +0.02 Å for Ca–O (2.20 to 2.60 Å long, and changing most at 2.55) and −0.09 to +0.05 Å for Ba–N (2.75 to 3.30 Å long, and changing most at 3.24).", "For the three strongest lines, the sites with at least 15% of the kinetic energy are: Ba (74%) in the A line at 73 cm⁻¹; O5 (20%) in the A line at 218 cm⁻¹; O1 (19%) in the A line at 261 cm⁻¹. An element's sites are numbered in the structure's order.", "Polar modes are given at their transverse frequencies, with only the Raman area that is scattered within about 15 cm⁻¹ of those. Their longitudinal and oblique waves scatter at other frequencies, up to 1235 cm⁻¹, and are left out of the lines, the total and the shares."]}, "run_times": {"this_property": ["r²SCAN DFPT Γ-point phonons, permittivity and Born charges with their ground state (32 atoms, 24 k-points, further k-points of its own for the field's response): 4.9 min on 16 vCPUs (Intel Xeon).", "r²SCAN DFPT Raman tensors and χ⁽²⁾ with their ground state (32 atoms, 24 k-points, further k-points of its own for the field's response): 3.7 min on 16 vCPUs (Intel Xeon).", "Together these used 2.3 vCPU-hours."]}}